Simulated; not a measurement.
{"formula": "YMg2S3", "space_group": "P-3m1", "property": "electric field gradients and quadrupole couplings", "method": {"name": "r²SCAN", "program": "dft", "known_error": "In our tests on 74 crystals, 83 quadrupole couplings of various elements lay typically 10% from the measured ones, and within 25% four times in five, though small ones can be far off."}, "notes": ["The gradients are for atoms at rest. Vzz is the tensor's principal value of largest size. A coupling is the size of eQVzz/h, for the isotope's tabulated quadrupole moment Q (Stone, IAEA, INDC(NDS)-0833, 2021). A site's number counts its element's sites in the structure's order."], "caution": "Some of these results are doubtful; see the notes after them.", "structure": {"cell": {"a": 3.723, "c": 9.428}, "sites": [["Y", "1a", 0, 0, 0], ["Mg", "2d", "1/3", "2/3", 0.3414], ["S", "1b", 0, 0, 0.5], ["S", "2d", "1/3", "2/3", 0.8143]], "relaxed_in": "r²SCAN", "starting_structure": "a calculated one from the Open Quantum Materials Database"}, "values": {"sites": {"Y": {"Vzz_1e21_V_per_m2": -1.77, "asymmetry": 0.0}, "Mg": {"Vzz_1e21_V_per_m2": 0.07, "asymmetry": 0.0, "Vzz_axis": "along c", "isotope": "25Mg", "quadrupole_coupling_size_MHz": 0.343, "highest_NQR_line_MHz": 0.103}, "S1": {"Vzz_1e21_V_per_m2": -0.41, "asymmetry": 0.0, "isotope": "33S", "quadrupole_coupling_size_MHz": 0.687, "highest_NQR_line_MHz": 0.343}, "S2": {"Vzz_1e21_V_per_m2": 0.64, "asymmetry": 0.0, "isotope": "33S", "quadrupole_coupling_size_MHz": 1.07, "highest_NQR_line_MHz": 0.537}}}, "ground_state": {"method": "r²SCAN", "program": "dft", "energy_above_hull_meV_per_atom": 74, "magnetic_order": "none"}, "notes_on_the_results": {"notes": ["At Y, S1 and S2, a coarser mesh of k-points may change the gradient by up to a quarter, or by 0.04 × 10²¹ V/m² where it is small."]}, "run_times": {"this_property": ["r²SCAN single point with electric field gradients (6 atoms, 3,888 k-points): 9 s on 16 vCPUs (AMD EPYC).", "r²SCAN single point with electric field gradients (6 atoms, 2,023 k-points): 14 s on 4 vCPUs (AMD EPYC).", "Together these used 3.3 vCPU-minutes."]}}